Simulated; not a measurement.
{"formula": "Hf2ON2", "space_group": "P1", "property": "effective masses", "method": {"name": "r²SCAN without spin–orbit coupling or phonons, as the bare bands' conductivity masses, averaged over each edge's carriers at 300 K", "program": "The DFT code and BoltzTraP2 26.3.1", "known_error": "In our tests against HSE06 with spin–orbit coupling, r²SCAN's mean masses were 8% off for the electrons of 12 semiconductors and 13% off for the holes of nine, which were mostly too light."}, "notes": ["A carrier's mass is the harmonic mean over directions.", "The distance to the next band is the least at one k-point, among the states within 0.1 eV of the edge.", "Coordinates of k are in the reciprocal axes of the conventional cell.", "The remaining notes are on the crystal's structure and ground state.", "The gap in r²SCAN is typically 20 to 30% too narrow, by our tests."], "structure": {"cell": {"a": 8.687, "b": 8.694, "c": 8.712, "alpha": 109.42, "beta": 109.42, "gamma": 109.42}, "sites": [["Hf", "1a", 0, 0, 0], ["Hf", "1a", 0.004, 0.5007, 0.4923], ["Hf", "1a", 0.0421, 0.7842, 0.3203], ["Hf", "1a", 0.2206, 0.749, 0.043], ["Hf", "1a", 0.2471, 0.0381, 0.7791], ["Hf", "1a", 0.2557, 0.5307, 0.2738], ["Hf", "1a", 0.2832, 0.314, 0.5338], ["Hf", "1a", 0.4686, 0.2917, 0.249], ["Hf", "1a", 0.5013, 0.0687, 0.569], ["Hf", "1a", 0.509, 0.5634, 0.0704], ["Hf", "1a", 0.5479, 0.7825, 0.819], ["Hf", "1a", 0.7268, 0.2555, 0.0317], ["Hf", "1a", 0.7566, 0.5425, 0.7957], ["Hf", "1a", 0.7684, 0.0332, 0.2854], ["Hf", "1a", 0.7946, 0.8158, 0.5346], ["Hf", "1a", 0.9748, 0.2852, 0.7534], ["O", "1a", 0.2705, 0.9966, 0.0204], ["O", "1a", 0.2893, 0.5876, 0.5603], ["O", "1a", 0.4773, 0.9791, 0.7639], ["O", "1a", 0.483, 0.8156, 0.0492], ["O", "1a", 0.5353, 0.2933, 0.5094], ["O", "1a", 0.7085, 0.023, 0.507], ["O", "1a", 0.72, 0.2742, 0.3057], ["O", "1a", 0.9921, 0.5466, 0.7486], ["N", "1a", 0.0197, 0.7613, 0.5635], ["N", "1a", 0.0268, 0.2648, 0.5222], ["N", "1a", 0.0289, 0.0813, 0.7962], ["N", "1a", 0.2137, 0.2598, 0.254], ["N", "1a", 0.2224, 0.4932, 0.0099], ["N", "1a", 0.2514, 0.0724, 0.5505], ["N", "1a", 0.3091, 0.8095, 0.3202], ["N", "1a", 0.4968, 0.3026, 0.0136], ["N", "1a", 0.5139, 0.5239, 0.8157], ["N", "1a", 0.5292, 0.5662, 0.3316], ["N", "1a", 0.7394, 0.7586, 0.7362], ["N", "1a", 0.764, 0.3015, 0.8239], ["N", "1a", 0.7902, 0.7992, 0.2721], ["N", "1a", 0.7951, 0.0449, 0.0561], ["N", "1a", 0.9824, 0.4974, 0.2418], ["N", "1a", 0.9846, 0.771, 0.0541]], "relaxed_in": "r²SCAN", "starting_structure": "a calculated one from the Materials Project"}, "values": {"electron_mass_mₑ": 0.7, "electron_masses_by_direction_mₑ": {"at 12° from [11−1]": 0.64, "at 20° from [011]": 0.71, "at 6° from [101]": 0.75}, "electron_density_of_states_mass_mₑ": 0.69, "effective_density_of_conduction_states_at_300_K_per_cm3": 1.4e+19, "conduction_bottom_at": "Γ", "distance_to_the_next_conduction_band_eV": 0.6, "hole_mass_mₑ": 1.8, "hole_masses_by_direction_mₑ": {"at 5° from [110]": 0.96, "at 22° from [011]": 2.3, "at 19° from [1−11]": 6.7}, "hole_density_of_states_mass_mₑ": 3.0, "effective_density_of_valence_states_at_300_K_per_cm3": 1.3e+20, "valence_top_at": "near k = (0.37, −0.37, 0.31)", "distance_to_the_next_valence_band_eV": 0.13}, "ground_state": {"method": "r²SCAN", "program": "dft", "energy_above_hull_meV_per_atom": 0, "magnetic_order": "none"}, "run_times": {"this_property": ["r²SCAN single point with band energies, 6 runs (40 atoms, 3×3×3 k-mesh): from 26 s (bands at 1 k-point) to 4.8 min (bands at 320 k-points) on 16 vCPUs (AMD EPYC), summing to 17 min.", "BoltzTraP2, band interpolation and Boltzmann transport (40 atoms, 6 bands, 582 irreducible k-points): 8 s on 4 vCPUs (AMD EPYC).", "Together these used 4.6 vCPU-hours."]}}